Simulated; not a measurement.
{"film": "amorphous In–Ga–Zn oxide (In:Ga:Zn = 10:1:1)", "defect": "one H in an oxygen vacancy", "method": "Plane-wave PAW DFT in VASP 6.6.1, with the potentials In_d, Ga_d_GW, Zn, O and H, at 450 eV, in a periodic amorphous cell of about 72 metal atoms, made self-consistent at the one k-point (¼, ¼, ¼). Each run begins with a rough one in PBEsol, which in a charged cell gives a BRMIX warning, as it starts from neutral atoms. Every run is a single point at a structure that r²SCAN relaxed in our DFT code, in a cell that a learned potential had quenched. A defect's structure is a minimum from a search about one site. It needn't be the lowest there, nor its charge the stable one. The cell has one defect for about 100 O, and a uniform background cancels any charge. Its O are matched to the perfect film's by the least movement, which also names any vacant site, and a distance from the defect is from the nearest of that site and its H. r²SCAN and LAK are meta-GGAs, and HSE06 is a screened hybrid. A shift is a core electron's binding energy, as XPS sees it, less its element's mean in the perfect cell. An initial-state shift has no hole, and is that of the depth of r²SCAN's 1s level, for the metals too. A shift with the hole comes from the cost in total energy of taking an electron from one atom's O 1s, In 3d, Ga 2p or Zn 2p shell and out of the cell, while the valence electrons relax, without spin, and the atoms and the other core electrons are held. That cost less the 1s level's depth is set against its mean over eight O, or two atoms of that metal, drawn at random from the perfect cell, and the difference is added to the initial-state shift. A defect's cell is aligned with the perfect one on the levels of the half of the atoms that lie furthest from the defect. The atoms described are any hydroxyl's O, the nearest metal to any H on metal and, where electrons are trapped, the nearby metal or pair of metals whose spheres gain most s electrons in r²SCAN. Beside an H, those must also match the metals that hold the electrons in our DFT code. If that leaves no O or no metal, the most changed one is added, which is that within 4 Å whose 1s level the defect moves most, up or down. In, Ga and Zn count as bonded to O within 2.65, 2.35 and 2.5 Å, and to H within 2.45, 2.2 and 2.25, and H to O within 1.3.", "film's_making": "The film is modelled by 7 cubic, periodic and stoichiometric cells of 177 atoms, with no surface and no hydrogen of their own. A learned potential cooled each from a melt, at 30 K/ps from 1,900 to 700 K, at no pressure. Most compositions were cooled more slowly, but those like this one then tend to crystallise. 1 more of this film's cells was dropped for beginning to crystallise. r²SCAN relaxed the cells to zero pressure, though a cube keeps a shear stress of about 1 GPa, and aged them: it put a vacancy (neutral, and +2) or a proton at each O, or a hydride beside each metal atom, relaxed, undid that and relaxed again, and kept any form that was over 0.04 eV lower with no O–O or metal–metal bond. A wider search can still find lower ones. A sputtered or ALD film isn't made so, and its structure may differ.", "known_errors": "An initial-state shift can have the wrong sign beside a defect: in our first 450 or so defects, r²SCAN's hole added 0.4 to 1.0 eV at a hydroxyl, and took 0.3 to 1.0 eV from a metal with trapped electrons, 0.2 ± 0.1 from a hydride's metal and 0.1 ± 0.2 from an O beside a vacancy. Beside a charged defect that was alone, with no free carriers, the shifts would be roughly 0.2 eV higher for each positive charge and lower for each negative one, which can be 100% of them, and that isn't added. The few drawn atoms leave the zero of the shifts with a hole unsure by about 0.04 eV, or 8% of a shift of 0.5 eV. In five defects' cells, a cutoff of 600 eV or four k-points moved r²SCAN's shifts by at most 0.01 eV, or 2% of their mean size. Between gases, such shifts were within about 5% of those of PySCF with all electrons, though each metal had only two or three gases. No larger cell was tried, and no second code has repeated a film.", "lab_check": "Against hydroxyls' measured O 1s shifts in eight crystalline hydroxides and oxyhydroxides, r²SCAN's were 14% (0.16 eV) off on average, mostly too small, which passes our bar of 25%. LAK's and HSE06's were 12% off. In amorphous InGaZnO₄, ZnGa₂O₄ and ZnAl₂O₄, seven separations of O 1s from a metal's line, less the same in that metal's own oxide, were 92% (0.23 eV) off in r²SCAN, which misses that bar, though the sources themselves scatter by 0.1 to 0.3 eV. The shifts of metal–metal bonds in GaSe and InSe had the right sign and were 33% too small, but are too few for a test. No shift at a vacancy or a hydride was checked.", "series": "XPS shifts: single H atoms in oxygen vacancies in amorphous In–Ga–Zn oxide (In:Ga:Zn = 10:1:1)", "cell": {"name": "cell 7, site 116", "atoms_with_no_defect": "In60 Ga6 Zn6 O105", "side_Å": 13.43, "film's_density_g/cm³": 6.57}, "charge": "+1", "hydrogen_is": "H on metal", "metals_about_the_vacant_site_in_the_perfect_film": "In3Ga", "atoms_within_4_Å_of_the_defect_or_described_below,_by_their_numbers_in_this_cell,_xyz_in_Å": "the vacant site: -0.06 -0.31 0.15; H 176: 0.00 0.00 0.00; Ga 62: -0.44 1.29 0.92; In 16: 1.06 -0.54 -1.77; In 32: -2.29 -0.71 -0.89; O 87: 1.33 -2.30 -0.67; O 96: -2.42 1.04 0.16; O 81: 1.44 1.70 1.56; In 51: 0.16 -2.96 0.88; O 156: -1.77 -2.53 -0.04; O 168: -1.04 -0.79 -2.51; O 74: -0.90 0.96 2.68; O 160: 0.74 1.34 -2.67; O 104: -0.63 3.03 0.32; O 139: -1.03 -2.18 2.68; O 77: 3.03 0.24 -1.38; In 22: 3.15 1.29 0.45; Zn 71: -2.70 -2.56 1.72", "about_this_form": ["This form is a minimum in r²SCAN, but not in HSE06. Relaxing it in HSE06 in our DFT code led to another structure, with a move of 0.6 Å. All values here, HSE06's included, are at r²SCAN's structure."], "atoms": [{"line": "O 1s of atom 87", "is": "the most changed O within 4 Å", "neighbours_(and_how_many_O_each_metal_has)": "In at 2.05 Å (5 O), In at 2.09 Å (5 O), In at 2.18 Å (5 O)", "from_the_defect_Å": 2.56, "in_the_perfect_film": "In at 2.05 Å (5 O), In at 2.11 Å (5 O), In at 2.12 Å (6 O)", "moved_from_there_Å": 0.17, "initial-state_shift_in_r²SCAN_eV": 0.15, "of_which_the_change_from_the_perfect_film_eV": 0.32, "shift_with_the_hole_eV": {"r²SCAN": 0.05, "LAK": 0.07, "HSE06": 0.06}}, {"line": "Ga 2p of atom 62", "is": "the nearest metal to an H on metal", "neighbours": "O at 1.85, 1.85, 2.03 and 2.13 Å; H at 1.64 Å; nearest metal In at 3.03 Å", "from_the_defect_Å": 1.64, "in_the_perfect_film": "O at 1.84, 1.85, 1.86, 2.01 and 2.21 Å; nearest metal In at 3.06 Å", "moved_from_there_Å": 0.11, "initial-state_shift_in_r²SCAN_eV": 0.31, "of_which_the_change_from_the_perfect_film_eV": 0.28, "shift_with_the_hole_eV": {"r²SCAN": 0.1, "LAK": 0.14, "HSE06": 0.09}}], "other_atoms_within_4_Å": {"columns": "the atom (and its neighbours), its distance from the defect in Å, its initial-state shift in r²SCAN, and the change in that from the perfect film, in eV", "rows": ["In 16 (5 O and 1 H, was 6 O) 2.14 0.09 0.31", "In 32 (4 O, was 5 O) 2.49 0.42 0.20", "O 96 (In3Ga) 2.64 0.49 0.31", "O 81 (In3Ga) 2.72 0.10 0.04", "In 51 (5 O) 2.75 0.55 -0.27", "O 156 (In3Zn) 2.81 0.67 -0.11", "O 168 (In3Zn) 2.83 0.70 0.23", "O 74 (In3Ga) 2.95 0.10 0.01", "O 160 (In2Zn) 3.08 -0.01 0.12", "O 104 (In2Ga) 3.11 -0.20 -0.02", "O 139 (In2GaZn) 3.29 0.45 -0.14", "O 77 (In4) 3.33 0.03 0.07", "In 22 (5 O) 3.44 -0.16 0.00", "Zn 71 (4 O) 3.80 0.22 -0.12"]}, "initial-state_shifts_in_r²SCAN_of_the_cell's_104_O": {"mean_change_from_the_perfect_film_of_the_10_within_4_Å_eV": 0.08, "greatest_eV": {"here": 0.71, "at_the_same_sites_in_the_perfect_film": 0.99}, "number_over_+0.8_eV": {"here": 0, "at_the_same_sites_in_the_perfect_film": 1}}, "rough_addition_to_the_shifts_beside_the_defect_if_it_were_alone,_with_no_background_or_free_carriers,_as_a_point_charge_in_the_film's_calculated_static_permittivity_eV": 0.17, "mean_seconds_for_one_hole_on_16_vCPUs,_with_the_last_two_starting_from_r²SCAN's_orbitals": {"the start in PBEsol": 315, "r²SCAN": 584, "LAK": 1138, "HSE06": 3324}, "run_times": ["r²SCAN ground state, with core levels and field gradients, in VASP, 2 runs (177 atoms): 856 to 959 s each on 16 vCPUs (AMD EPYC, Intel Xeon).", "single points with a core hole in r²SCAN, then LAK, then HSE06, in VASP, 2 runs (177 atoms): 5,296 to 5,429 s each on 16 vCPUs (AMD EPYC, Intel Xeon).", "LAK ground state, with core levels and field gradients, in VASP (177 atoms): 747 s on 16 vCPUs (AMD EPYC).", "HSE06 ground state, with core levels and field gradients, in VASP (177 atoms): 3,606 s on 16 vCPUs (AMD EPYC)."]}